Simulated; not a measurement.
{"formula": "RhMoO4", "space_group": "I4_1md", "property": "Bader charges", "method": {"name": "r²SCAN+U (U = 2.7 eV on Mo), with Bader's analysis of the density", "program": "our DFT code", "known_error": "In our tests on over 100 crystals, our DFT code's and VASP's mean charges of an element differed by 0.01 e in the median, and by about 0.3 e at most, in perchlorates, where our DFT code's match a calculation with all the electrons."}, "notes": ["Sites are numbered by element in the order of the structure's list, and are given only where an element's atoms differ by 0.05 e or more.", "A Bader charge is not an oxidation state: in a salt it's usually smaller, and in an alloy it also counts how the atoms share the space.", "Our own script averages the atoms' charges, and gives any maximum of the density on a bond between two like atoms of a non-metal or metalloid to those atoms.", "The remaining notes are on the crystal's structure and ground state.", "The gap in r²SCAN+U may be too narrow, but a U on Mo or W can also open a gap in a crystal that is really a metal.", "r²SCAN+U can choose the wrong magnetic order, or give one to a crystal that really has none.", "A U can give moments to a compound with one d electron that really has none, as it does the metal SrVO₃, and VO₂, whose ions really pair."], "values": {"mean_charges_e": {"Rh": 1.53, "Mo": 2.6, "O": -1.03}, "charges_of_unlike_sites_e": {"O1": -0.98, "O2": -1.09}, "mean_basin_volumes_Å3": {"Rh": 11.5, "Mo": 9.7, "O": 11.1}}, "structure": {"cell": {"a": 6.477, "c": 6.234}, "sites": [["Rh", "4a", 0, 0, 0], ["Mo", "4a", 0, 0, 0.4927], ["O", "8b", 0, 0.1921, 0.2537], ["O", "8b", 0, 0.1999, 0.7506]], "relaxed_in": "r²SCAN+U (U = 2.7 eV on Mo)", "starting_structure": "a calculated one from the Alexandria database"}, "ground_state": {"method": "r²SCAN+U", "program": "our DFT code", "energy_above_hull_meV_per_atom": 0, "magnetic_order": "antiferromagnetic"}, "run_times": {"this_property": ["Our DFT code, r²SCAN+U single point with Bader charges (24 atoms, 384 k-points, spin-polarised): 3.5 min on 16 vCPUs (Intel Xeon)."]}}